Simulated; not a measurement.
{"formula": "C14H14IN3O2", "space_group": "P-1", "property": "electric field gradients and quadrupole couplings", "method": {"name": "r²SCAN+rVV10", "program": "dft", "known_error": "In our tests on 74 crystals, 83 quadrupole couplings of various elements lay typically 10% from the measured ones, and within 25% four times in five, though small ones can be far off."}, "notes": ["The gradients are for atoms at rest. Vzz is the tensor's principal value of largest size. A coupling is the size of eQVzz/h, for the isotope's tabulated quadrupole moment Q (Stone, IAEA, INDC(NDS)-0833, 2021). A site's number counts its element's sites in the structure's order.", "Spin–orbit coupling is left out, which can move the gradients at and beside I. In our tests it moved some heavy elements' by next to nothing, and Bi's in Bi₂Se₃ by over half.", "Our tests had no ²H, and no ¹⁴N in a molecule. Where water or a CH₃, NH₃ or NH₄ group turns, a measured coupling is an average, and can be far smaller.", "The remaining notes are on the crystal's structure and ground state.", "In a crystal of molecules, the gap in r²SCAN+rVV10 was typically 35 to 45% narrower than by G₀W₀ in our tests."], "caution": "Some of these results are doubtful; see the notes after them.", "structure": {"cell": {"a": 7.185, "b": 9, "c": 11.978, "alpha": 97.79, "beta": 107.77, "gamma": 102.53}, "sites": [["C", "2i", 0.0166, 0.3489, 0.0773], ["C", "2i", 0.0175, 0.3392, 0.3794], ["C", "2i", 0.0331, 0.7054, 0.8287], ["C", "2i", 0.0609, 0.7451, 0.0368], ["C", "2i", 0.1598, 0.8552, 0.8499], ["C", "2i", 0.1905, 0.8946, 0.0601], ["C", "2i", 0.2373, 0.9477, 0.9656], ["C", "2i", 0.2746, -0.0019, 0.1836], ["C", "2i", 0.3064, 0.8546, 0.3545], ["C", "2i", 0.4328, 0.565, 0.8717], ["C", "2i", 0.4646, 0.5604, 0.6824], ["C", "2i", 0.4655, 0.8009, 0.4191], ["C", "2i", 0.4725, 0.6516, 0.5922], ["C", "2i", 0.4738, 0.7219, 0.5131], ["H", "2i", 0.0197, 0.7016, 0.1087], ["H", "2i", 0.0836, 0.2416, 0.393], ["H", "2i", 0.0971, 0.4362, 0.4564], ["H", "2i", 0.1148, 0.4657, 0.0956], ["H", "2i", 0.1437, 0.6975, 0.6324], ["H", "2i", 0.1549, 0.032, 0.2104], ["H", "2i", 0.2029, 0.9003, 0.7795], ["H", "2i", 0.2904, 0.471, 0.8363], ["H", "2i", 0.3375, 0.0637, 0.982], ["H", "2i", 0.3309, 0.4581, 0.645], ["H", "2i", 0.386, 0.1041, 0.1875], ["H", "2i", 0.4002, 0.4834, 0.2931], ["H", "2i", 0.4307, 0.645, 0.948], ["H", "2i", 0.4395, 0.4858, 0.0993], ["O", "2i", 0.0472, 0.3966, 0.2791], ["O", "2i", 0.4537, 0.6533, 0.7849], ["N", "2i", 0.3754, 0.9222, 0.2755], ["N", "2i", 0.3809, 0.1615, 0.6259], ["N", "2i", 0.4364, 0.0891, 0.7122], ["I", "2i", 0.0252, 0.8414, 0.3699]], "relaxed_in": "r²SCAN+rVV10", "starting_structure": "a measured one from the Crystallography Open Database"}, "values": {"sites": {"C1": {"Vzz_1e21_V_per_m2": 2.07, "asymmetry": 0.31}, "C2": {"Vzz_1e21_V_per_m2": 4.55, "asymmetry": 0.04}, "C3": {"Vzz_1e21_V_per_m2": -3.54, "asymmetry": 0.11}, "C4": {"Vzz_1e21_V_per_m2": 2.77, "asymmetry": 0.17}, "C5": {"Vzz_1e21_V_per_m2": 2.19, "asymmetry": 0.27}, "C6": {"Vzz_1e21_V_per_m2": 1.79, "asymmetry": 0.85}, "C7": {"Vzz_1e21_V_per_m2": 2.95, "asymmetry": 0.11}, "C8": {"Vzz_1e21_V_per_m2": 4.08, "asymmetry": 0.35}, "C9": {"Vzz_1e21_V_per_m2": -1.47, "asymmetry": 0.89}, "C10": {"Vzz_1e21_V_per_m2": 3.95, "asymmetry": 0.07}, "C11": {"Vzz_1e21_V_per_m2": 3.29, "asymmetry": 0.6}, "C12": {"Vzz_1e21_V_per_m2": -0.62, "asymmetry": 0.86}, "C13": {"Vzz_1e21_V_per_m2": -2.35, "asymmetry": 0.48}, "C14": {"Vzz_1e21_V_per_m2": -1.74, "asymmetry": 0.76}, "H1": {"Vzz_1e21_V_per_m2": 2.85, "asymmetry": 0.07, "isotope": "2H", "quadrupole_coupling_size_MHz": 0.197, "highest_NQR_line_MHz": 0.151}, "H2": {"Vzz_1e21_V_per_m2": 2.68, "asymmetry": 0.09, "isotope": "2H", "quadrupole_coupling_size_MHz": 0.185, "highest_NQR_line_MHz": 0.143}, "H3": {"Vzz_1e21_V_per_m2": 2.81, "asymmetry": 0.08, "isotope": "2H", "quadrupole_coupling_size_MHz": 0.194, "highest_NQR_line_MHz": 0.149}, "H4": {"Vzz_1e21_V_per_m2": 2.91, "asymmetry": 0.06, "isotope": "2H", "quadrupole_coupling_size_MHz": 0.201, "highest_NQR_line_MHz": 0.154}, "H5": {"Vzz_1e21_V_per_m2": 2.68, "asymmetry": 0.06, "isotope": "2H", "quadrupole_coupling_size_MHz": 0.185, "highest_NQR_line_MHz": 0.142}, "H6": {"Vzz_1e21_V_per_m2": 2.65, "asymmetry": 0.08, "isotope": "2H", "quadrupole_coupling_size_MHz": 0.183, "highest_NQR_line_MHz": 0.141}, "H7": {"Vzz_1e21_V_per_m2": 2.83, "asymmetry": 0.08, "isotope": "2H", "quadrupole_coupling_size_MHz": 0.196, "highest_NQR_line_MHz": 0.151}, "H8": {"Vzz_1e21_V_per_m2": 2.64, "asymmetry": 0.09, "isotope": "2H", "quadrupole_coupling_size_MHz": 0.183, "highest_NQR_line_MHz": 0.141}, "H9": {"Vzz_1e21_V_per_m2": 2.87, "asymmetry": 0.07, "isotope": "2H", "quadrupole_coupling_size_MHz": 0.198, "highest_NQR_line_MHz": 0.152}, "H10": {"Vzz_1e21_V_per_m2": 2.55, "asymmetry": 0.07, "isotope": "2H", "quadrupole_coupling_size_MHz": 0.176, "highest_NQR_line_MHz": 0.135}, "H11": {"Vzz_1e21_V_per_m2": 2.55, "asymmetry": 0.08, "isotope": "2H", "quadrupole_coupling_size_MHz": 0.177, "highest_NQR_line_MHz": 0.136}, "H12": {"Vzz_1e21_V_per_m2": 2.55, "asymmetry": 0.07, "isotope": "2H", "quadrupole_coupling_size_MHz": 0.176, "highest_NQR_line_MHz": 0.135}, "H13": {"Vzz_1e21_V_per_m2": 2.76, "asymmetry": 0.09, "isotope": "2H", "quadrupole_coupling_size_MHz": 0.191, "highest_NQR_line_MHz": 0.148}, "H14": {"Vzz_1e21_V_per_m2": 2.68, "asymmetry": 0.09, "isotope": "2H", "quadrupole_coupling_size_MHz": 0.185, "highest_NQR_line_MHz": 0.143}, "O1": {"Vzz_1e21_V_per_m2": 17.1, "asymmetry": 0.72, "isotope": "17O", "quadrupole_coupling_size_MHz": 10.6, "highest_NQR_line_MHz": 2.93}, "O2": {"Vzz_1e21_V_per_m2": -19.7, "asymmetry": 0.88, "isotope": "17O", "quadrupole_coupling_size_MHz": 12.2, "highest_NQR_line_MHz": 3.28}, "N1": {"Vzz_1e21_V_per_m2": -5.21, "asymmetry": 0.63, "isotope": "14N", "quadrupole_coupling_size_MHz": 2.57, "highest_NQR_line_MHz": 2.34}, "N2": {"Vzz_1e21_V_per_m2": -8.27, "asymmetry": 0.32, "isotope": "14N", "quadrupole_coupling_size_MHz": 4.09, "highest_NQR_line_MHz": 3.39}, "N3": {"Vzz_1e21_V_per_m2": -8.13, "asymmetry": 0.92, "isotope": "14N", "quadrupole_coupling_size_MHz": 4.02, "highest_NQR_line_MHz": 3.93}, "I": {"Vzz_1e21_V_per_m2": 130, "asymmetry": 0.06, "Vzz_axis": "towards a neighbouring C", "isotope": "127I", "quadrupole_coupling_size_MHz": 2156, "highest_NQR_line_MHz": 646}}}, "ground_state": {"method": "r²SCAN+rVV10", "program": "dft", "energy_above_hull_meV_per_atom": 366, "magnetic_order": "none"}, "notes_on_the_results": {"notes": ["By Löwdin's projections, I's p orbital along the axis of Vzz holds 0.98 electrons, and the two across it 1.92 each on average. These counts move charge from anions to cations, so they compare only between sites with like neighbours, and to about 0.03 electron. In our tests such counts followed large changes of a gradient, but not always those of about 10%.", "Where the asymmetry is near 1, Vzz's sign and axis say little."]}, "run_times": {"this_property": ["r²SCAN+rVV10 single point with electric field gradients (68 atoms, 72 k-points): 49 s on 16 vCPUs (Intel Xeon).", "r²SCAN+rVV10 single point (68 atoms, 72 k-points): 93 s on 16 vCPUs (Intel Xeon).", "Together these used 38 vCPU-minutes."]}}